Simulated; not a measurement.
{"formula": "TlCaI3", "space_group": "Cmcm", "property": "refractive index and optical absorption", "method": {"name": "r²SCAN+rVV10 by independent particles, moved to HSE06's gap, without excitons, local fields, phonons or spin–orbit coupling", "program": "dft", "known_error": "In our tests on 54 crystals with direct gaps over 1.2 eV, it missed the refractive index measured below the gap by 3% on average, while Abbe numbers were about a quarter too high, and absorption near the edge was often only half the measured."}, "notes": ["If p, d or f levels of Tl and I form a band edge, spin–orbit coupling mixes them, which can brighten a weak or forbidden transition, though not one that parity forbids, and can shrink the spread between polarisations.", "The onsets share the error of HSE06's gap. In our tests on ten halides of Tl or Pb, HSE06 without spin–orbit coupling missed the measured gap by 0.3 eV on average, either way.", "In our tests on five halides of Tl or Pb, HSE06's gap with the coupling was 0.4 to 1.0 eV narrower than the measured one.", "Coordinates of k are in the reciprocal axes of the conventional cell.", "The remaining notes are on the crystal's structure and ground state.", "Without spin–orbit coupling, the gap in r²SCAN+rVV10 of a halide of Tl or Pb is typically about 10% too narrow.", "With spin–orbit coupling a gap in r²SCAN+rVV10 is usually too narrow, so it needn't be nearer the real one than the gap without."], "caution": "Some of these results are doubtful; see the notes after them.", "values": {"refractive_index_at_long_wavelengths": 2.14, "electronic_permittivity": 4.57, "refractive_index_at_589_nm": 2.23, "refractive_index_at_589_nm_by_polarisation": {"along a": 2.24, "along b": 2.23, "along c": 2.21}, "birefringence_at_long_wavelengths": 0.023, "birefringence_at_589_nm": 0.026, "abbe_number": 17, "onset_of_direct_absorption_at_1_per_μm_eV": 4.37, "onset_above_band_gap_eV": 0.29, "onset_of_direct_absorption_at_10_per_μm_eV": 4.74, "direct_absorption_at_589_nm_per_μm": 0, "efficiency_of_an_ideal_solar_cell_0.5_μm_thick_by_direct_absorption_percent": 0.0}, "structure": {"cell": {"a": 4.523, "b": 14.877, "c": 11.571}, "sites": [["Tl", "4c", 0, 0.2541, 0.25], ["Ca", "4a", 0, 0, 0], ["I", "4c", 0, 0.9277, 0.25], ["I", "8f", 0, 0.3608, 0.5544]], "relaxed_in": "r²SCAN+rVV10", "starting_structure": "a calculated one from the Materials Project"}, "ground_state": {"method": "r²SCAN+rVV10", "program": "dft", "energy_above_hull_meV_per_atom": 0, "magnetic_order": "none"}, "notes_on_the_results": {"notes": ["Every transition is moved up by 0.46 eV, which makes the least direct gap 4.23 eV, as in HSE06. The band gap in HSE06 is 4.09 eV, and without phonons nothing is absorbed between the two.", "The transition across r²SCAN+rVV10's least direct gap, at a point near k = (0, 0.82, 0), is weak: its Kane energy 2|p|²/m is 0.54 eV, as a mean over polarisations (0.00 along a, 1.6 along b and 0.00 along c). The first transition at that point whose mean Kane energy is 1 eV or more lies 0.22 eV higher.", "Some polarisation reaches 1 per μm at 4.24 eV, and at 4.43 eV all of them do, a spread of 0.19 eV. By axis, it is first reached at 4.41 eV along a, 4.24 eV along b and 4.43 eV along c.", "Up to 11 eV, the mean ε₂, smoothed by 0.1 eV, has peaks of 15 at 5.5 eV and 4.3 at 9.4 eV.", "Spin–orbit coupling, which is left out, narrows the least direct gap by 0.45 eV, and may move the onsets by as much."]}, "run_times": {"this_property": ["HSE06 single point with band energies (10 atoms, 20 k-points, bands at 7 k-points): 34 s on 16 vCPUs (Intel Xeon).", "r²SCAN+rVV10 single point with independent-particle optics (10 atoms, 40 k-points, 20-point k-mesh for the optics, 150 bands, k·p interpolation between the k-points): 3.2 min on 4 vCPUs (Intel Xeon).", "r²SCAN+rVV10 single point with independent-particle optics (10 atoms, 40 k-points, 1 k-point for the optics, 41 empty bands): 68 s on 4 vCPUs (Intel Xeon).", "Together these used 26 vCPU-minutes."]}}